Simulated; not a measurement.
{"formula": "Sc2CuIn8", "space_group": "P4/mmm", "property": "optical response and colour of a metal", "method": {"name": "r²SCAN", "program": "dft", "known_error": "In our tests on 21 metals, its reflectance near 633 nm missed the measured one by 4 percentage points in the median, but by 19 to 28 in copper, TiN and AuAl₂, and in an earlier test by 38 in VN."}, "notes": ["The spectrum is that of independent particles, without local fields or spin–orbit coupling. The free electrons' damping isn't calculated, but taken as 0.1 eV. The transitions between bands are smeared by 0.1 eV, and their lifetimes, which would smooth peaks and dips, are left out.", "A reflectance is a flat surface's at normal incidence, and the colour is that of its mirror reflection in daylight. They and ε are means over polarisations. The film is free-standing and has that mean ε, and the sunlight is AM1.5G. The sphere is far smaller than the wavelength, and a value for a range is a mean over photon energy.", "The lowest plasmon is taken as the first energy at which ε₁ rises through zero with an ε₂ under 2, or under 5 if that zero is sharp. The strongest peak of energy loss can lie far higher. Over 8 eV ε₁ often grazes zero, so the plasmon can be many eV wide, and another zero could have counted. Its energy hasn't been tested against measurement."], "values": {"unscreened_plasma_energy_of_free_electrons_eV": 4.65, "least_unscreened_plasma_energy_over_polarisations_eV": 3.87, "polarisation_of_plasmon_and_onset": "across c", "lowest_plasmon_eV": 12.08, "interband_onset_eV": null, "reflectance_percent": {"450 nm": 66, "550 nm": 66, "633 nm": 69, "650 nm": 69}, "permittivity_at_633_nm": {"ε1": -13, "ε2": 29}, "interband_ε2": {"0.5 eV": 116, "0.75 eV": 60, "1 eV": 51, "1.25 eV": 38, "1.5 eV": 35, "2 eV": 28, "3 eV": 15, "5 eV": 4.5}, "plasmonic_quality_−ε1/ε2_at_633_nm": 0.46, "colour_CIELAB": {"L*": 85, "a*": 2, "b*": 1, "C*": 2}, "sunlight_absorbed_by_an_opaque_piece_percent": 30, "daylight_through_a_10_nm_film_percent": 16, "width_of_hyperbolic_range_eV": 0.0, "absorption_of_a_small_sphere_in_water_um2_per_um3": {"400 to 700 nm": 11, "700 to 1350 nm": 3.5}, "mean_interband_ε2_from_800_to_2500_nm": 54}, "structure": {"cell": {"a": 4.561, "c": 11.764}, "sites": [["Sc", "2g", 0, 0, 0.3151], ["Cu", "1a", 0, 0, 0], ["In", "2e", 0, 0.5, 0.5], ["In", "2h", 0.5, 0.5, 0.3098], ["In", "4i", 0, 0.5, 0.1281]], "relaxed_in": "r²SCAN", "starting_structure": "a calculated one from the Alexandria database"}, "ground_state": {"method": "r²SCAN", "program": "dft", "energy_above_hull_meV_per_atom": 25, "magnetic_order": "none"}, "notes_on_the_results": {"notes": ["The free electrons' plasma energy is 4.65 eV (5.0 across c and 3.9 along c). The plasmon is given for light polarised across c, where the crystal conducts best. With the transitions between bands, the lowest plasmon lies at 12.08 eV, where that polarisation's ε₁ rises through zero and ε₂, with the free electrons' part, is 0.22.", "For light polarised across c, the ε₂ of the transitions between bands is already over 1 at 0.3 eV, the lowest energy that is looked at, so no onset is given. A clear window, in which it stays under 1 just above the plasmon, is looked for only where the plasmon lies under 5 eV.", "At 633 nm, depending on the polarisation, it reflects 67% across c and 71% along c, a contrast of 4 points.", "The absorption of a small sphere of it in water has no strong, clear peak between 0.5 and 5 eV, but rises to 67 μm² per μm³ by 5 eV. The sphere's plasmon needs ε₁ near −3.5 and a small ε₂."]}, "run_times": {"this_property": ["r²SCAN single point with independent-particle optics (11 atoms, 256 k-points, 128-point k-mesh for the optics, 154 bands, k·p interpolation between the k-points): 2.0 min on 4 vCPUs (AMD EPYC)."]}}